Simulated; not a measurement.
{"formula": "Y3Mg2Au3", "space_group": "P6_3/mcm", "property": "electric field gradients and quadrupole couplings", "method": {"name": "r²SCAN", "program": "dft", "known_error": "These runs use's own PAW data, which differ from the ground state's."}, "notes": ["The gradients are for atoms at rest. Vzz is the tensor's principal value of largest size. A coupling is the size of eQVzz/h, for the isotope's tabulated quadrupole moment Q (Stone, IAEA, INDC(NDS)-0833, 2021).", "Spin–orbit coupling is left out, which can move the gradients at and beside Au. In our tests it moved some heavy elements' by next to nothing, and Bi's in Bi₂Se₃ by over half."], "caution": "Some of these results are doubtful; see the notes after them.", "structure": {"cell": {"a": 8.6, "c": 5.789}, "sites": [["Y", "6g", 0.2727, 0, 0.25], ["Mg", "4d", "1/3", "2/3", 0], ["Au", "6g", 0.6132, 0, 0.25]], "relaxed_in": "r²SCAN", "starting_structure": "a calculated one from the Alexandria database"}, "values": {"sites": {"Y": {"Vzz_1e21_V_per_m2": -3.9, "asymmetry": 0.22}, "Mg": {"Vzz_1e21_V_per_m2": 0.02}, "Au": {"Vzz_1e21_V_per_m2": -8.33, "asymmetry": 0.77, "Vzz_axis": "at right angles to c", "isotope": "197Au", "quadrupole_coupling_size_MHz": 110, "highest_NQR_line_MHz": 60.2}}}, "ground_state": {"method": "r²SCAN", "program": "dft", "energy_above_hull_meV_per_atom": 27, "magnetic_order": "none"}, "notes_on_the_results": {"notes": ["By Löwdin's projections in the DFT code, Au's d orbitals hold 9.62 electrons, and dxy + dx²−y² − (dxz + dyz)/2 − dz² is −0.03, with z along the axis of Vzz. These counts move charge from anions to cations, so they compare only between sites with like neighbours, and to about 0.03 electron. A positive imbalance makes Vzz more positive, but uneven p orbitals, which aren't counted, often outweigh it.", "The gradient at Au is less sure than the known error says. Those of linear gold(I) were 11 to 38% too small, and those of square-planar gold(III) up to 1.9 mm/s off, most of all where the measured one is near zero.", "At Y and Mg, a coarser mesh of k-points may change the gradient by up to a quarter, or by 0.04 × 10²¹ V/m² where it is small.", "At Mg the asymmetry comes out as 0.00, and 25Mg's coupling and highest NQR line as 0.104 and 0.031 MHz. Only Vzz is given as a value, and it shows only that the gradient is near zero, since in a metal so small a one may be mostly the k-mesh's noise."]}, "run_times": {"this_property": ["r²SCAN single point with electric field gradients (16 atoms, 704 k-points): 2.2 min on 4 vCPUs (Intel Xeon).", "r²SCAN single point with electric field gradients on a coarser k-mesh as a check (16 atoms, 324 k-points): 41 s on 4 vCPUs (Intel Xeon).", "r²SCAN single point (16 atoms, 324 k-points): 46 s on 4 vCPUs (Intel Xeon).", "Together these used 15 vCPU-minutes."]}}